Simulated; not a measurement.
{"formula": "KCeP4O12", "space_group": "P2_1", "property": "orbital make-up of the electronic states", "method": {"name": "r²SCAN+U (U = 1 eV on Ce), with Löwdin's projections of the states", "program": "dft", "known_error": "We haven't tested it with a U on an f shell, and without a U another choice of orbitals often changes a share by 10 to 60% of itself, and typically moves a centre by 0.1 eV, or by 0.3 for an early metal's d and 0.7 for a metal's p."}, "notes": ["The DFT code projects the states on free atoms' orbitals, made orthogonal by Löwdin's method, and our own script averages over energy, so counts and shares are approximate.", "A shell's centre is the mean energy of the middle 80% of its filled states, over all its element's atoms, and its marks are the means around their 10% and 90% points. Its count includes its share of the bonds, so a formally empty shell has one too.", "Energies are from the valence-band top, and states are counted down to −12 eV, or −17 for K 3p. A shell may have gaps between its marks, so its centre is a mean and needn't be a level. Weight in a distant band can pull a mark far out, and the centre too.", "The U lowers the filled states of the shell that it acts on and raises the empty ones, so these figures depend on its size.", "The shares of the highest filled and the lowest empty state are means over any states that are degenerate with them. Those within 0.3 eV can differ, since a flatter band nearby can outweigh that state.", "The rest of the states lies in shells that aren't named, such as most elements' outer s, or in no orbital, as between the atoms. Most metals' empty p shells aren't projected on, so their neighbours' counts and shares take in part of that weight.", "The d shell of Ce is wide enough to take in part of the neighbours' states, so its weight in the filled states can be too high.", "These states are calculated without spin–orbit coupling, which would split Ce 4f.", "The remaining notes are on the crystal's structure and ground state.", "In our tests on UO₂, CeO₂ and CeF₃, the gap in r²SCAN+U was about 1 to 3 eV too narrow (against the measured gaps in Chen and Kaltsoyannis, J. Phys. Chem. C 126, 11426, 2022; Lukens et al., Chemical Science, 2023; and Itoh et al., Journal of Luminescence, 2009).", "r²SCAN+U can choose the wrong magnetic order, or give one to a crystal that really has none."], "caution": "Some of these results are doubtful; see the notes after them.", "values": {"filled_shells": {"K 3p": {"electrons_per_atom": 6.0, "centre_eV": -13.49, "lower_mark_eV": -13.6, "upper_mark_eV": -13.4}, "Ce 5d": {"electrons_per_atom": 1.0, "centre_eV": -6.22, "lower_mark_eV": -8.5, "upper_mark_eV": -3.7}, "Ce 4f": {"electrons_per_atom": 1.2, "centre_eV": -0.2, "lower_mark_eV": -3.5, "upper_mark_eV": 0.0}, "P 3p": {"electrons_per_atom": 1.0, "centre_eV": -7.61, "lower_mark_eV": -11.0, "upper_mark_eV": -4.5}, "O 2p": {"electrons_per_atom": 4.8, "centre_eV": -5.33, "lower_mark_eV": -8.5, "upper_mark_eV": -3.3}}, "shares_within_0.3_eV_of_the_valence_band_top_percent": {"Ce 4f": 99, "O 2p": 1}, "shares_within_0.3_eV_of_the_conduction_band_bottom_percent": {"Ce 4f": 98, "O 2p": 1, "Ce 5d": 1, "the rest": 1}, "shares_of_the_highest_filled_state_percent": {"Ce 4f": 98, "O 2p": 1}, "shares_of_the_lowest_empty_state_percent": {"Ce 4f": 98, "O 2p": 1}, "other_spins_edge_below_the_valence_band_top_eV": 2.77, "other_spins_edge_above_the_conduction_band_bottom_eV": 0.85, "top_and_bottom_have_opposite_spins": false}, "structure": {"cell": {"a": 7.316, "b": 8.547, "c": 8.06, "beta": 91.94}, "sites": [["K", "2a", 0.2304, 0.0027, 0.2797], ["Ce", "2a", 0.2658, 0.6853, 0.7592], ["P", "2a", 0.0665, 0.0628, 0.8984], ["P", "2a", 0.1216, 0.4316, 0.3978], ["P", "2a", 0.3981, 0.2618, 0.8934], ["P", "2a", 0.4993, 0.0374, 0.6193], ["O", "2a", 0.0384, 0.2786, 0.3503], ["O", "2a", 0.0437, 0.5662, 0.2758], ["O", "2a", 0.0625, 0.5959, 0.9666], ["O", "2a", 0.1086, 0.4888, 0.5711], ["O", "2a", 0.1843, 0.9225, 0.925], ["O", "2a", 0.1877, 0.2155, 0.8676], ["O", "2a", 0.3309, 0.9394, 0.6115], ["O", "2a", 0.3306, 0.424, 0.3467], ["O", "2a", 0.4189, 0.4203, 0.8208], ["O", "2a", 0.4584, 0.2324, 0.0694], ["O", "2a", 0.4691, 0.6397, 0.5269], ["O", "2a", 0.4901, 0.638, 0.2139]], "relaxed_in": "r²SCAN+U (U = 1 eV on Ce)", "starting_structure": "a calculated one from the Materials Project"}, "ground_state": {"method": "r²SCAN+U", "program": "dft", "energy_above_hull_meV_per_atom": 0, "magnetic_order": "ferromagnetic", "kind_of_order_is_decided_in_this_method": false}, "notes_on_the_results": {"notes": ["What a shell has below the lowest energy that is counted, as in the 2s bands of N, O and F, is left out, so its count can be short. That limit may run through a band here, so the marks and centres of P 3p may depend on it.", "The highest energy at which K 3p holds most of the states is −13.33 eV, with no empty range between that and the next filled states.", "The remaining notes are on the crystal's structure and ground state.", "The magnetic order is undecided, since the lowest states are too close to rank with confidence.", "The electrons with a U may settle in several states, and this is the lowest that a search found in this cell."]}, "run_times": {"this_property": ["r²SCAN+U single point with density of states (36 atoms, 36 k-points, 392-point k-mesh for the density of states, spin-polarised): 6.3 min on 16 vCPUs (AMD EPYC)."]}}